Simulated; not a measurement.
{"formula": "Sr4CuAgN2", "space_group": "Amm2", "property": "plasma frequency and Fermi velocity", "method": {"name": "r²SCAN", "program": "The DFT code and BoltzTraP2 26.3.1", "known_error": "In our tests on 28 metals, its plasma frequencies missed the measured ones by 13% in the median and were mostly too high, most of all in the magnets Fe and FeSn, at 1.7 and 2.6 times the measured."}, "notes": ["BoltzTraP2 interpolated the bands from 9558 irreducible k-points. The sums over the Fermi surface are at 300 K, without spin–orbit coupling. The plasma frequency is Drude's, unscreened. All electrons are taken to have one mean free path λ, which isn't calculated. Correlations that make electrons heavier are left out."], "caution": "Some of these results are doubtful; see the notes after them.", "values": {"plasma_frequency_eV": 1.3, "rms_fermi_velocity_1e5_m_per_s": 4.1, "resistivity_times_mean_free_path_1e-16_ohm_m2": 131, "lowest_plasma_frequency_eV": 0.29, "highest_plasma_frequency_eV": 1.59, "resistivity_times_mean_free_path_along_best_axis_1e-16_ohm_m2": 84.2, "resistivity_times_mean_free_path_along_worst_axis_1e-16_ohm_m2": null}, "structure": {"cell": {"a": 5.181, "b": 3.794, "c": 19.274}, "sites": [["Sr", "2a", 0, 0, 0], ["Sr", "2a", 0, 0, 0.1832], ["Sr", "2b", 0.5, 0, 0.3878], ["Sr", "2b", 0.5, 0, 0.5703], ["Cu", "2a", 0, 0, 0.8149], ["Ag", "2b", 0.5, 0, 0.7537], ["N", "2a", 0, 0, 0.593], ["N", "2b", 0.5, 0, 0.9771]], "relaxed_in": "r²SCAN", "starting_structure": "a calculated one from the Open Quantum Materials Database"}, "ground_state": {"method": "r²SCAN", "program": "dft", "energy_above_hull_meV_per_atom": 104, "magnetic_order": "none"}, "notes_on_the_results": {"notes": ["The plasma frequency is 1.59 eV along b, 1.57 along a and 0.29 along c, with a root mean square of 1.30. On their own k-mesh, these sums have 0.091 states per eV and atom at the Fermi level.", "The resistivity times λ is 84.2 × 10⁻¹⁶ Ω m² along b, 97.8 along a and 1400 along c, with a harmonic mean of 131. A product of over 999 isn't given as a value, since it is only rough, and the k-mesh's noise can make it far too low.", "These figures aren't quite converged: between the two densest k-meshes that were used, the lowest, the middle and the highest plasma frequency differ by 0.00, 0.07 and 0.09 eV, and their root mean square by 5%.", "In this method it has few carriers, whose number rests on a slight overlap of the bands, so these figures are only rough.", "The remaining notes are on the crystal's structure and ground state.", "The ground state's bands, in r²SCAN, touch or overlap only slightly, and that functional can close a real gap."]}, "run_times": {"this_property": ["r²SCAN single point with band energies (8 atoms, 288 k-points, bands at 81 k-points): 38 s on 4 vCPUs (AMD EPYC).", "r²SCAN single point with band energies, 15 runs (8 atoms, 288 k-points): from 16 s (bands at 320 k-points) to 44 s (bands at 1,912 k-points) on 16 vCPUs, summing to 7.5 min.", "BoltzTraP2, band interpolation and Boltzmann transport, 4 runs (8 atoms, 2 bands): from 2 s (204 irreducible k-points) to 9 s (1,269 irreducible k-points) on 4 vCPUs (AMD EPYC), summing to 18 s.", "BoltzTraP2, band interpolation and Boltzmann transport, 2 runs (8 atoms, 2 bands): 39 s (3,471 irreducible k-points) and 4.8 min (9,558 irreducible k-points) on 32 vCPUs.", "Together these used 5.0 vCPU-hours."]}}